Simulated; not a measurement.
{"formula": "CuIrF6", "space_group": "P-1", "property": "orbital make-up of the electronic states", "method": {"name": "r²SCAN+U (U = 3 eV on Cu), with Löwdin's projections of the states", "program": "our DFT code", "known_error": "In our tests on eleven compounds of Cr to Ni, VASP's U, which acts on other orbitals than our DFT code's, gave the d states 1 to 9 points more of the valence edge, in one made the lowest empty state another band's, and moved the d states' centre up by up to 0.4 eV and the anion's p down by up to 0.6 in the five where those were compared, while another choice of orbitals often changes a share by 10 to 60% of itself."}, "notes": ["Our DFT code projects the states on free atoms' orbitals, made orthogonal by Löwdin's method, and our own script averages over energy, so counts and shares are approximate.", "A shell's centre is the mean energy of the middle 80% of its filled states, over all its element's atoms, and its marks are the means around their 10% and 90% points. Its count includes its share of the bonds, so a formally empty shell has one too.", "What a shell has below the lowest energy that is counted, as in the 2s bands of N, O and F, is left out, so its count can be short.", "Energies are from the valence-band top, and states are counted down to −12 eV. A shell may have gaps between its marks, so its centre is a mean and needn't be a level. Weight in a distant band can pull a mark far out, and the centre too.", "The U lowers the filled states of the shell that it acts on and raises the empty ones, so these figures depend on its size.", "The shares of the highest filled and the lowest empty state are means over any states that are degenerate with them. Those within 0.3 eV can differ, since a flatter band nearby can outweigh that state.", "The rest of the states lies in shells that aren't named, such as most elements' outer s, or in no orbital, as between the atoms. Most metals' empty p shells aren't projected on, so their neighbours' counts and shares take in part of that weight.", "These states are calculated without spin–orbit coupling, which would split Ir 5d.", "The remaining notes are on the crystal's structure and ground state.", "The magnetic orders were compared without spin–orbit coupling, which is strong on Ir, and can change which is lowest.", "r²SCAN+U can choose the wrong magnetic order, or give one to a crystal that really has none.", "Where Cu is beyond divalent, the gap and the moments can be false: r²SCAN with a U gave both to LaCuO₃, whose films are paramagnetic metals (Wang et al., arXiv:2504.07369, 2025).", "With a U, an order of the d orbitals can distort a crystal far more than it really does."], "caution": "The crystal's structure or ground state is in some doubt; see the notes after the results.", "values": {"filled_shells": {"Cu 3d": {"electrons_per_atom": 9.1, "centre_eV": -4.15, "lower_mark_eV": -6.7, "upper_mark_eV": -2.3}, "Ir 5d": {"electrons_per_atom": 6.4, "centre_eV": -3.27, "lower_mark_eV": -7.5, "upper_mark_eV": -0.2}, "F 2p": {"electrons_per_atom": 5.6, "centre_eV": -4.78, "lower_mark_eV": -7.2, "upper_mark_eV": -2.6}}, "shares_within_0.3_eV_of_the_valence_band_top_percent": {"Ir 5d": 64, "F 2p": 31, "Cu 3d": 3, "the rest": 1}, "shares_within_0.3_eV_of_the_conduction_band_bottom_percent": {"Ir 5d": 67, "F 2p": 28, "Cu 3d": 4, "the rest": 2}, "shares_of_the_highest_filled_state_percent": {"Ir 5d": 60, "F 2p": 35, "Cu 3d": 4, "the rest": 1}, "shares_of_the_lowest_empty_state_percent": {"Ir 5d": 70, "F 2p": 27, "Cu 3d": 1, "the rest": 2}, "other_spins_edge_below_the_valence_band_top_eV": 0.24, "other_spins_edge_above_the_conduction_band_bottom_eV": 2.15, "top_and_bottom_have_opposite_spins": false}, "structure": {"cell": {"a": 4.856, "b": 5.008, "c": 5.35, "alpha": 62.74, "beta": 65.23, "gamma": 61.19}, "sites": [["Cu", "1a", 0, 0, 0], ["Ir", "1h", 0.5, 0.5, 0.5], ["F", "2i", 0.113, 0.4019, 0.7399], ["F", "2i", 0.2462, 0.9043, 0.2467], ["F", "2i", 0.4179, 0.7322, 0.7417]], "relaxed_in": "r²SCAN+U (U = 3 eV on Cu)", "starting_structure": "a calculated one, made by putting other elements into a structure from the Materials Project or the Crystallography Open Database and relaxing it with the learned potential PET-OMat"}, "ground_state": {"method": "r²SCAN+U", "program": "our DFT code", "energy_above_hull_meV_per_atom": 0, "magnetic_order": "ferromagnetic", "kind_of_order_is_decided_in_this_method": false}, "notes_on_the_results": {"notes": ["The remaining notes are on the crystal's structure and ground state.", "The crystal's relaxation began in space group R-3 with 8 atoms in the primitive cell, and didn't keep that symmetry.", "The magnetic order is undecided, since the lowest states are too close to rank with confidence.", "The gap depends on the order: in r²SCAN+U and on the same k-points, another state, with opposed spins and no net moment, has a gap that is 0.13 eV wider.", "The electrons with a U may settle in several states, and this is the lowest that a search found in this cell.", "The crystal has moments on Ir, which has no U, and in our tests on such compounds the gap in r²SCAN+U was typically a third of HSE06's."]}, "run_times": {"this_property": ["Our DFT code, r²SCAN+U single point with density of states (8 atoms, 7×7×7 k-mesh, 2,184-point k-mesh for the density of states, spin-polarised): 74 s on 16 vCPUs (AMD EPYC)."]}}